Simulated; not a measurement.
{"subject": "Diffusion of one In adatom on Mg(0001)", "series": ["Adatoms on Mg(0001), in which the adatom changes", "In adatoms on metals' close-packed faces, in which the substrate's metal changes"], "substrate": "The cell has Mg₆₄ and one adatom, in 12.71 × 12.71 Å at 60°, and is 23.2 Å high. It was cut from the hcp crystal (a = 3.177 Å in r²SCAN+rVV10, and r²SCAN+rVV10's c/a of 1.618), with close-packed rows along x, and its lowest 32 atoms are held. The clean slab was relaxed in each semilocal method, also from one random shake, which found nothing lower by over 0.02 eV. No other reconstruction was tried, whatever the real face does.", "method": {"r²SCAN+rVV10": "Plane-wave PAW in the DFT code, with a cutoff of 450 eV (the middle of a smooth one), 3 × 3 k-points centred on Γ, Gaussian smearing of 0.15 eV extrapolated to zero, and a dipole correction. Sites and saddles were run without spin, unless a test of each found a lower magnetic state. Each site and saddle is converged to 0.03 eV/Å on DFT's own forces, and each saddle's DFT curvature along its path is negative or nearly zero, unless a doubt says otherwise. Forces had an SCF tolerance of 1e-6 eV an atom, which is looser than the default. Each energy had the default, and the program's search for lower electronic states.", "PBEsol": "Converged in the same way at its own lattice constant (-0.0%), with a cutoff of 420 eV. Its points began at r²SCAN+rVV10's, and it had no search of its own for other sites or paths.", "RPBE": "Converged in the same way at its own lattice constant (+1.7%), with a cutoff of 420 eV. Its points began at r²SCAN+rVV10's, and it had no search of its own for other sites or paths.", "search": "The learned potential PET-MAD-S v1.6.0 and then PET-OMat-S v1.0.0, corrected to this case's 12 r²SCAN+rVV10 points, proposed the structures. From 6 unlike places it found 2 sites and traced 1 path between sites, and 4 exchanges with one surface atom, of which DFT followed the lowest if it came within about 0.6 eV of the hops. Every energy here is DFT's, but which sites a saddle joins, and the stability of each point in other directions, rest on that corrected potential. An exchange that DFT didn't follow can still end far below the adatom's lowest site.", "left_out": "The energies have no zero-point or thermal part, and no spin–orbit coupling. The cell is neutral, and the surface has no defects but those named."}, "known_errors": ["Against 87 measured barriers on flat faces, mostly of metals, r²SCAN+rVV10's median error is 26% (0.08 eV), more often too high than too low, which misses our mark of 20%. Between cases that share an adatom or a substrate and differ by over 0.1 eV, it has the right order in 169 of 186 pairs, with a mean error of 47% of the mean difference. The measurements have errors too, and those of different laboratories sometimes differ severalfold. On the 67 that all three have, the median errors are 25% in r²SCAN+rVV10, 26% in PBEsol and 19% in RPBE.", "Against 26 measured adsorption energies of metal atoms, nearly all on metals, r²SCAN+rVV10's median error is 26% (0.53 eV; always guessing the measured median gives 15%), and it binds too strongly in 21. That misses our mark of 10%.", "A harder search from other starts, begun on another potential, was made for 24 random cases of this sort. It changed none of 31 barriers by over 0.03 eV, and 2 more had a value in only one of the searches. Rearranged structures are only met by chance, and it met one over 0.1 eV below the usual search's lowest in 1 of those cases. In one its lowest site was 1.6 eV (20%) higher.", "In 15 random cases on flat metals, two more layers with a finer k-mesh and more vacuum changed barriers by a mean of 0.01 eV (2% of their mean size) and at most 0.03 eV, and adsorption energies by a mean of 0.04 eV (1% or less of their mean size) and at most 0.14 eV. In 1 case the larger cell gave no barrier. In one more the two cells' lowest sites were unlike structures, 2.8 eV apart.", "In 11 random cases on flat metals, a wider cell changed barriers by a mean of 0.01 eV (3% of their mean size) and at most 0.07 eV, and adsorption energies by a mean of 0.04 eV (1% of their mean size) and at most 0.11 eV. In one more the two cells' lowest sites were unlike structures, 1.1 eV apart."], "meanings": "An adsorption energy is from the clean slab and the free atom, and is negative where the atom binds. A barrier for hopping is the highest saddle on the lowest route that was found from the adatom's lowest site to a copy of it, less that site's energy. A structure counts as rearranged, and not as a site, if an atom of the slab has left its place, or if the adatom lies over 2 Å below where it would touch the slab from above (by covalent radii).", "energies_eV": {"barrier for hopping, in the easiest direction": {"r²SCAN+rVV10": 0.017, "PBEsol": 0.006, "RPBE": 0.007}, "adsorption energy": {"r²SCAN+rVV10": -2.053, "PBEsol": -2.136, "RPBE": -1.653}}, "agreement_between_methods": ["The barrier for hopping spans 0.011 eV among these 3 methods, or 110% of their mean size.", "The adsorption energy spans 0.483 eV among these 3 methods, or 25% of their mean size.", "They agree on the sign of each energy that more than one of them gives."], "rates_per_second": {"about": "At 25, 100, 250 and 400 °C, for crossing one copy of that saddle from the site that its barrier counts from, by transition-state theory with no tunnelling or recrossing. Every method takes r²SCAN+rVV10's prefactors, which treat the adatom alone, on a held slab, as a quantum harmonic oscillator. The prefactors haven't been checked against measurements, and an error of 0.1 eV in a barrier changes a rate 49-fold at 25 °C and 5.6-fold at 400 °C.", "hopping, in the easiest direction": {"prefactor": "7.6e11, 7.6e11, 7.6e11, 7.6e11 (from vibrations of 0.9, 0.9 and 2.1 THz at the site, and 1.1 and 2.1 THz across the saddle)", "note": "The barrier is under 3 kT from 25 °C in r²SCAN+rVV10, PBEsol and RPBE. The motion is then no longer by separate hops, and the rate is only a scale.", "r²SCAN+rVV10": "3.9e11, 4.5e11, 5.2e11, 5.7e11", "PBEsol": "6.0e11, 6.3e11, 6.7e11, 6.9e11", "RPBE": "5.8e11, 6.1e11, 6.5e11, 6.7e11", "fastest_over_slowest": "1.5, 1.4, 1.3, 1.2"}}, "routes_in_r²SCAN+rVV10": {"barrier for hopping, in the easiest direction": "Routes of this height span the whole plane. On the corrected potential one of them has 2 moves, of 1.8 and 1.8 Å, and advances by (-3.2, 0.0) Å."}, "sites_and_saddles_in_r²SCAN+rVV10": {"lowest site": {"place": "an fcc hollow (above no atom of the second layer)", "nearest_neighbours_A": "2 Mg at 3.09, 1 Mg at 3.10", "height_over_the_clean_slab's_outermost_atom_A": 2.38, "most_displaced_atom_of_the_slab": "Mg, by 0.10 Å", "adatom's_Hirshfeld_moment_muB": 0.0, "change_in_the_work_function_eV": 0.05, "atoms_around_the_adatom_A": "In 0.00 0.00 0.00; Mg 0.01 -1.85 -2.47; Mg -1.60 0.94 -2.47; Mg 1.62 0.94 -2.47; Mg -3.14 -1.81 -2.33; Mg 3.16 -1.81 -2.33; Mg 0.01 3.65 -2.33"}, "saddle of the hop": {"energy_over_the_lowest_site_eV": 0.017, "place": "0.3 Å from a bridge", "nearest_neighbours_A": "1 Mg at 3.03, 1 Mg at 3.04, 1 Mg at 3.37", "height_over_the_clean_slab's_outermost_atom_A": 2.38, "most_displaced_atom_of_the_slab": "Mg, by 0.16 Å", "adatom's_Hirshfeld_moment_muB": 0.0, "change_in_the_work_function_eV": 0.06, "adatom's_rough_share_of_the_motion_along_the_path": 0.93, "atoms_around_the_adatom_A": "In 0.00 0.00 0.00; Mg 1.05 -1.28 -2.54; Mg -0.59 1.56 -2.54; Mg -2.11 -1.21 -2.33; Mg 2.54 1.47 -2.30; Mg -0.56 -3.98 -2.37; Mg -3.73 1.51 -2.37"}}, "clean_surface": {"work_function_eV": {"r²SCAN+rVV10": 3.96, "PBEsol": 3.86, "RPBE": 3.73}}, "free_atom": {"moment_muB": {"r²SCAN+rVV10": 1.0, "PBEsol": 1.0, "RPBE": 1.0}}, "run_times": ["r²SCAN+rVV10 relaxation of a bulk metal in the DFT code (2 atoms): 15 s on 8 vCPUs (AMD EPYC).", "r²SCAN+rVV10 relaxation of a clean slab (64 atoms): 142 s on 16 vCPUs (AMD EPYC).", "search for sites and paths on the learned potential PET-MAD-S v1.6.0 (65 atoms): 143 s on 8 vCPUs (AMD EPYC).", "r²SCAN+rVV10 single points that steer the search in the DFT code, 2 runs (65 atoms): 14 to 16 s each on one H100.", "search for sites and paths on the learned potential PET-OMat-S v1.0.0, corrected to the DFT points so far, 2 runs (65 atoms): 100 to 124 s each on 8 vCPUs (Intel Xeon).", "r²SCAN+rVV10 points that settle a minimum, and its search for lower states, in the DFT code, 2 runs (65 atoms): 31 to 35 s each on one H100.", "r²SCAN+rVV10 points that settle a saddle, and its search for lower states, in the DFT code (65 atoms): 28 s on one H100.", "r²SCAN+rVV10 single point of a clean slab, with the search for lower states, in the DFT code (64 atoms): 157 s on 16 vCPUs (AMD EPYC).", "r²SCAN+rVV10 states of a free atom in the DFT code (1 atoms): 169 s on 8 vCPUs (AMD EPYC).", "r²SCAN+rVV10 single points for the adatom's vibrations in the DFT code, 2 runs (65 atoms): 16 to 17 s each on one H100.", "PBEsol relaxation of a bulk metal in the DFT code (2 atoms): 7 s on 8 vCPUs (AMD EPYC).", "PBEsol relaxation of a clean slab, 2 runs (64 atoms): 26 to 138 s each on 16 vCPUs (AMD EPYC, Intel Xeon).", "PBEsol single point of a clean slab, with the search for lower states, in the DFT code (64 atoms): 162 s on 16 vCPUs (Intel Xeon).", "PBEsol states of a free atom in the DFT code (1 atoms): 49 s on 8 vCPUs (AMD EPYC).", "PBEsol points that settle a minimum, and its search for lower states, in the DFT code, 2 runs (65 atoms): 24 to 25 s each on one H100.", "PBEsol points that settle a saddle, and its search for lower states, in the DFT code (65 atoms): 46 s on one H100.", "RPBE relaxation of a bulk metal in the DFT code (2 atoms): 7 s on 8 vCPUs (AMD EPYC).", "RPBE relaxation of a clean slab, 2 runs (64 atoms): 17 to 274 s each on 16 vCPUs (AMD EPYC, Intel Xeon).", "RPBE single point of a clean slab, with the search for lower states, in the DFT code (64 atoms): 136 s on 16 vCPUs (AMD EPYC).", "RPBE states of a free atom in the DFT code (1 atoms): 86 s on 8 vCPUs (AMD EPYC).", "RPBE points that settle a minimum, and its search for lower states, in the DFT code, 2 runs (65 atoms): 24 s each on one H100.", "RPBE points that settle a saddle, and its search for lower states, in the DFT code (65 atoms): 29 s on one H100."]}